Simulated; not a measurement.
{"formula": "Cr2NbSe6", "space_group": "C2/m", "property": "magnetic ground state among collinear orders", "method": {"name": "r²SCAN+rVV10", "program": "dft", "known_error": "On metals of V to Ni other than oxides and halides in our tests, it told rightly whether a magnet has a net moment or is an antiferromagnet in 82 of 96, made strong magnets' net moments 14% too large on average, and gave moments to 13 of 22 that have no magnetic order. Its competing phases and elements may have used any of our builds. Put on one zero, their energies agreed within 0.13 meV per atom in nine of ten, but about one magnetic run in fifty ended in another state."}, "notes": ["The moments are spins alone, and a site's is that within a sphere whose radius is about 0.4 of its atom's shortest bond.", "A label such as Se1 counts that element's sites, in the structure's order.", "The polarisation is averaged over about 0.1 eV.", "Moments that are too large can reverse the polarisation's sign, as they do in iron.", "In our tests, without rVV10, r²SCAN made most magnetic metals' net moments too large, a few by over half. A weak moment can be several times too large, and even a large one may not be real.", "Without a U, r²SCAN+rVV10 can turn an insulating sulfide or selenide with moments into a metal, as r²SCAN did GaV₄S₈ in our tests, though most such metals had no gap in HSE06 either."], "caution": "Some of these results are doubtful; see the notes after them.", "structure": {"cell": {"a": 15.807, "b": 3.526, "c": 7.413, "beta": 107.62}, "sites": [["Cr", "4i", 0.3364, 0, 0.6732], ["Nb", "2a", 0, 0, 0], ["Se", "4i", 0.1698, 0, 0.0893], ["Se", "4i", 0.1708, 0, 0.5698], ["Se", "4i", 0.4975, 0, 0.2545]], "relaxed_in": "r²SCAN+rVV10", "starting_structure": "a calculated one from the Alexandria database"}, "values": {"magnetic_order": "ferromagnetic", "kind_of_order_is_decided_in_this_method": true, "net_moment_μB_per_formula_unit": 5.26, "magnetisation_T": 0.31, "site_moments_μB": {"Cr": 2.73, "Nb": 0.15, "Se1": -0.12, "Se2": -0.18, "Se3": -0.06}, "spin_polarisation_at_fermi_level_percent": 40, "list_of_orders": [{"order": "parallel spins", "energy_meV_per_magnetic_atom": 0}, {"order": "spins opposed in none of the Cr–Cr pairs at 3.52 Å, none at 3.60 Å, none at 5.93 Å and all at 6.43 Å", "energy_meV_per_magnetic_atom": 3.3}, {"order": "spins opposed in none of the Cr–Cr pairs at 3.52 Å, none at 3.60 Å, all at 5.93 Å and all at 6.43 Å", "energy_meV_per_magnetic_atom": 18.9}, {"order": "spins opposed in none of the Cr–Cr pairs at 3.52 Å, none at 3.60 Å, all at 5.93 Å and none at 6.43 Å", "energy_meV_per_magnetic_atom": 23}, {"order": "spins opposed in all of the Cr–Cr pairs at 3.52 Å, half at 3.60 Å, none at 5.93 Å and none at 6.43 Å", "energy_meV_per_magnetic_atom": 53}]}, "ground_state": {"method": "r²SCAN+rVV10", "program": "dft", "energy_above_hull_meV_per_atom": 49}, "notes_on_the_results": {"notes": ["By their coarse meshes of k-points, the list's energies can be several meV off.", "This is the lowest state found from 19 collinear starts. The list's distances and energies, per Cr, are from rougher runs with fewer k-points, on the structure relaxed from parallel spins. With the two compared states relaxed and with the full k-points, the best other state lies 4.0 meV per Cr higher. The list leaves out further states, from +40 up."]}}